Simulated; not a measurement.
{"conductor": "Re (hcp)", "space_group": "P6_3/mmc (194)", "shape": "a free-standing (10-10) film with both faces ending in Re that, as cut, lies 0.80 Å above the next layer", "atoms_in_the_bare_cut's_repeat": "Re10", "nominal_thickness_nm_at_r²SCAN's_lattice": 1.19, "series": ["The (10-10) films of Re (hcp) with both faces ending in Re that, as cut, lies 0.80 Å above the next layer", "Conductors' bare films of about 1.15 nm in thickness"], "about": "The ballistic conductance counts the channels that are open along the current, with the atoms at rest. It's the most that this perfect periodic structure could pass, with ideal contacts, and isn't a resistivity: a real line conducts far less once it's longer than a mean free path, and roughness can scatter its surface's states most.", "method": "Plane-wave PAW DFT in VASP, in r²SCAN, PBEsol, RPBE and PBEsol+SOC, at 450 eV, with the datasets Re, about 15 Å of vacuum and no dipole correction. The structure is r²SCAN's, and in PBEsol and RPBE it's scaled evenly to that method's own bulk volume, without being relaxed again. PBEsol+SOC adds spin–orbit coupling to PBEsol's converged potential, without further self-consistency. The self-consistent run, which gives the work function, has a Gaussian smearing of 0.06 eV, and k-points that span 60 Å or more. In its fixed potential we took the bands and their slopes at 187 k-points in r²SCAN. Our own script then continued each level linearly across its cell of that mesh, found the chemical potential at 300 K, and averaged the number of open channels over the electrons' energies. The bulk's values are calculated likewise, along the same direction. The nominal thickness is that of a layer that holds the conductor's atoms at the bulk's mean volume for an atom. The excess energy is at 0 K, over as much of the bulk crystal as its atoms make. 1 fΩ m² is 10⁻¹⁵ Ω m², and one quantum is 77.5 µS.", "structure_found_by": "It's a flat cut through the crystal. It keeps r²SCAN's bulk lattice along its plane, in the shortest repeat. PBEsol relaxed all its atoms, both as cut and from a shaken start with no symmetry. The shaken one ended no lower, to within 5 meV, so r²SCAN then relaxed the other. Longer repeats and other packings weren't searched, so it needn't be the lowest form, and a real film might reconstruct or break up. r²SCAN's relaxation has 0.1 eV of smearing, and k-points that span 40 Å or more. With those it also tried a start with parallel moments and one with mixed signs. No moment of 0.1 μB stayed that lowers the cell by 3 meV, so the final runs start with no spin.", "tests": "Our sums gave free electrons' exact conductance within 1% in one, two and three dimensions, but they can miscount at a node or a small gap, usually upwards, unless the mesh there is very fine. Several metals' bulk conductances are within about 1% of those that a second code, our DFT code, gave by another method, and CoSi's and CuAl2's within 3%. A finer mesh moved most tested bulks' by at most about 1%. In seven films, of Cu, Ru, Mo, NiAl, MoP, CoSi and NbAs, a cutoff of 600 eV, 5 Å more vacuum, denser k-points or a finer mesh for the bands moved r²SCAN's conductance by at most 1.1%, its excess energy by 0.4% and its work function by 0.03 eV (0.7%). ", "lab_check": "The conductance hasn't been checked against measurements. The work functions missed our check, on 24 clean faces of ten elements, in films of 1.5 nm or more, against Derry, Kern and Worth's recommended values (as arXiv:1902.07811 quotes them). On average r²SCAN's were 0.28 eV (5.9%) off, PBEsol's 0.20 eV (4.2%) and RPBE's 0.41 eV (8.7%), mostly too low, where our mark was 5%. Their changes between faces were 38 to 43% off, against a mark of 35%, though about 89% had the right sign.", "results": {"r²SCAN": {"ballistic_conductance_along": {"[1-210]": {"in_quanta_of_2e2_over_h_per_nm_of_width": 17.0, "per_area_of_the_cross_section_per_fOhm_m2": 1.11, "the_bulk's_per_fOhm_m2": 1.11, "over_the_bulk's": 0.995, "quanta_with_the_chemical_potential_shifted_by_eV": {"-0.2": 18.7, "-0.1": 18.6, "+0.1": 16.5, "+0.2": 17.0}, "conductivity_over_the_bulk's_if_all_states_had_one_lifetime": 0.831}, "[0001]": {"in_quanta_of_2e2_over_h_per_nm_of_width": 16.3, "per_area_of_the_cross_section_per_fOhm_m2": 1.06, "the_bulk's_per_fOhm_m2": 1.51, "over_the_bulk's": 0.698, "quanta_with_the_chemical_potential_shifted_by_eV": {"-0.2": 17.2, "-0.1": 17.6, "+0.1": 15.6, "+0.2": 15.4}, "conductivity_over_the_bulk's_if_all_states_had_one_lifetime": 0.458}}, "density_of_states_at_the_chemical_potential_per_eV_and_atom_of_the_conductor": 0.784, "the_bulk's_density_of_states": 0.708, "work_function_eV": 4.71, "excess_energy_eV_per_atom": 0.47, "excess_energy_per_nominal_surface_J_m2": 3.06}, "PBEsol": {"lengths_scaled_by": 0.9967, "ballistic_conductance_along": {"[1-210]": {"in_quanta_of_2e2_over_h_per_nm_of_width": 17.6, "per_area_of_the_cross_section_per_fOhm_m2": 1.15, "the_bulk's_per_fOhm_m2": 1.16, "over_the_bulk's": 0.992, "quanta_with_the_chemical_potential_shifted_by_eV": {"-0.2": 18.9, "-0.1": 19.1, "+0.1": 17.0, "+0.2": 17.4}, "conductivity_over_the_bulk's_if_all_states_had_one_lifetime": 0.831}, "[0001]": {"in_quanta_of_2e2_over_h_per_nm_of_width": 16.2, "per_area_of_the_cross_section_per_fOhm_m2": 1.06, "the_bulk's_per_fOhm_m2": 1.54, "over_the_bulk's": 0.689, "quanta_with_the_chemical_potential_shifted_by_eV": {"-0.2": 17.5, "-0.1": 17.5, "+0.1": 15.9, "+0.2": 16.0}, "conductivity_over_the_bulk's_if_all_states_had_one_lifetime": 0.442}}, "density_of_states_at_the_chemical_potential_per_eV_and_atom_of_the_conductor": 0.822, "the_bulk's_density_of_states": 0.742, "work_function_eV": 4.8, "excess_energy_eV_per_atom": 0.496, "excess_energy_per_nominal_surface_J_m2": 3.25}, "RPBE": {"lengths_scaled_by": 1.0086, "ballistic_conductance_along": {"[1-210]": {"in_quanta_of_2e2_over_h_per_nm_of_width": 17.2, "per_area_of_the_cross_section_per_fOhm_m2": 1.1, "the_bulk's_per_fOhm_m2": 1.1, "over_the_bulk's": 1.0, "quanta_with_the_chemical_potential_shifted_by_eV": {"-0.2": 18.7, "-0.1": 18.7, "+0.1": 16.5, "+0.2": 16.8}, "conductivity_over_the_bulk's_if_all_states_had_one_lifetime": 0.83}, "[0001]": {"in_quanta_of_2e2_over_h_per_nm_of_width": 16.0, "per_area_of_the_cross_section_per_fOhm_m2": 1.03, "the_bulk's_per_fOhm_m2": 1.49, "over_the_bulk's": 0.689, "quanta_with_the_chemical_potential_shifted_by_eV": {"-0.2": 17.1, "-0.1": 17.4, "+0.1": 15.6, "+0.2": 15.7}, "conductivity_over_the_bulk's_if_all_states_had_one_lifetime": 0.442}}, "density_of_states_at_the_chemical_potential_per_eV_and_atom_of_the_conductor": 0.857, "the_bulk's_density_of_states": 0.775, "work_function_eV": 4.55, "excess_energy_eV_per_atom": 0.42, "excess_energy_per_nominal_surface_J_m2": 2.69}, "PBEsol+SOC": {"lengths_scaled_by": 0.9967, "ballistic_conductance_along": {"[1-210]": {"in_quanta_of_2e2_over_h_per_nm_of_width": 15.0, "per_area_of_the_cross_section_per_fOhm_m2": 0.977, "the_bulk's_per_fOhm_m2": 0.973, "over_the_bulk's": 1.01, "quanta_with_the_chemical_potential_shifted_by_eV": {"-0.2": 15.0, "-0.1": 15.0, "+0.1": 14.8, "+0.2": 15.0}, "conductivity_over_the_bulk's_if_all_states_had_one_lifetime": 0.798}, "[0001]": {"in_quanta_of_2e2_over_h_per_nm_of_width": 13.3, "per_area_of_the_cross_section_per_fOhm_m2": 0.863, "the_bulk's_per_fOhm_m2": 0.994, "over_the_bulk's": 0.868, "quanta_with_the_chemical_potential_shifted_by_eV": {"-0.2": 13.4, "-0.1": 13.2, "+0.1": 12.3, "+0.2": 11.4}, "conductivity_over_the_bulk's_if_all_states_had_one_lifetime": 0.507}}, "density_of_states_at_the_chemical_potential_per_eV_and_atom_of_the_conductor": 0.871, "the_bulk's_density_of_states": 0.667}}, "agreement_on_the_conductance_per_area": {"[1-210]": {"range_across_methods_as_percent_of_their_mean": 16, "it_is": "within 3% of the bulk's in at least one method"}, "[0001]": {"range_across_methods_as_percent_of_their_mean": 19, "it_is": "below the bulk's in every method"}}, "inside_the_film": {"about": "In r²SCAN. The shares of the conductance along [1-210] weigh each state by its projections on the atoms' spheres, which favour d orbitals.", "layers": 10, "spacings_of_the_top_layers_in_the_bulk_and_here_A": [[0.796, 0.667], [1.592, 1.587], [0.796, 0.78]], "percent_of_the_conductance_by_layer_from_the_top": [["Re", 13.6], ["Re", 9.9], ["Re", 9.7], ["Re", 8.9], ["Re", 8.1], ["Re", 8.1], ["Re", 8.9], ["Re", 9.7], ["Re", 9.9], ["Re", 13.6]]}, "structure_in_r²SCAN": {"repeat_A": [[2.7583, 0.0, 0.0], [0.0, 4.462, 0.0]], "currents'_directions": {"[1-210]": [1.0, 0.0, 0.0], "[0001]": [0.0, 1.0, 0.0]}, "atoms_A": [["Re", 1.379, 3.346, 7.653], ["Re", 0.0, 1.115, 8.32], ["Re", 0.0, 3.346, 9.907], ["Re", 1.379, 1.115, 10.687], ["Re", 1.379, 3.346, 12.307], ["Re", 0.0, 1.115, 13.093], ["Re", 0.0, 3.346, 14.713], ["Re", 1.379, 1.115, 15.493], ["Re", 1.379, 3.346, 17.08], ["Re", 0.0, 1.115, 17.747]]}, "run_times": ["r²SCAN relaxation of a bulk crystal, in VASP, 2 runs (2 atoms): 23 to 32 s each on 16 vCPUs (AMD EPYC).", "r²SCAN bands of a bulk crystal, in VASP (2 atoms): 216 s on 16 vCPUs (AMD EPYC).", "PBEsol relaxation of a bulk crystal, in VASP, 2 runs (2 atoms): 10 to 29 s each on 16 vCPUs (AMD EPYC).", "PBEsol bands of a bulk crystal, in VASP (2 atoms): 91 s on 16 vCPUs (Intel Xeon).", "RPBE relaxation of a bulk crystal, in VASP, 2 runs (2 atoms): 10 to 31 s each on 16 vCPUs (AMD EPYC, Intel Xeon).", "RPBE bands of a bulk crystal, in VASP (2 atoms): 67 s on 16 vCPUs (AMD EPYC).", "PBEsol bands with spin–orbit coupling of a bulk crystal, in VASP (2 atoms): 320 s on 16 vCPUs (Intel Xeon).", "PBEsol relaxation of a film, in VASP, 2 runs (10 atoms): 300 to 867 s each on 16 vCPUs (AMD EPYC, Intel Xeon).", "r²SCAN relaxation of a film, in VASP (10 atoms): 1,022 s on 16 vCPUs (AMD EPYC).", "r²SCAN single point of a film, in VASP, 2 runs (10 atoms): 519 to 848 s each on 16 vCPUs (AMD EPYC, Intel Xeon).", "r²SCAN bands of a film, in VASP (10 atoms): 1,765 s on 16 vCPUs (AMD EPYC).", "r²SCAN single point of a bulk crystal, in VASP (2 atoms): 50 s on 16 vCPUs (Intel Xeon).", "PBEsol bands of a film, in VASP (10 atoms): 963 s on 16 vCPUs (AMD EPYC).", "PBEsol single point of a bulk crystal, in VASP (2 atoms): 57 s on 16 vCPUs (AMD EPYC).", "RPBE bands of a film, in VASP (10 atoms): 584 s on 16 vCPUs (AMD EPYC).", "RPBE single point of a bulk crystal, in VASP (2 atoms): 52 s on 16 vCPUs (AMD EPYC).", "PBEsol bands with spin–orbit coupling of a film, in VASP (10 atoms): 3,587 s on 16 vCPUs (AMD EPYC)."]}